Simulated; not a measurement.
{"formula": "TiAgIn", "space_group": "Cmcm", "property": "Bader charges", "method": {"name": "r²SCAN, with Bader's analysis of the density", "program": "our DFT code", "known_error": "In our tests on over 100 crystals, our DFT code's and VASP's mean charges of an element differed by 0.01 e in the median, and by about 0.3 e at most, in perchlorates, where our DFT code's match a calculation with all the electrons."}, "notes": ["A Bader charge is not an oxidation state: in a salt it's usually smaller, and in an alloy it also counts how the atoms share the space.", "Our own script averages the atoms' charges, and gives any maximum of the density on a bond between two like atoms of a non-metal or metalloid to those atoms.", "Electrons between the atoms, as in an electride, count as an atom's unless the density has a maximum there.", "The remaining notes are on the crystal's structure and ground state.", "r²SCAN can give a metal moments that are too large, or that the real one lacks, and can choose the wrong order."], "caution": "The crystal's structure or ground state is in some doubt; see the notes after the results.", "structure": {"cell": {"a": 3.049, "b": 15.444, "c": 4.77}, "sites": [["Ti", "4c", 0, 0.0512, 0.25], ["Ag", "4c", 0, 0.7183, 0.25], ["In", "4c", 0, 0.3855, 0.25]], "relaxed_in": "r²SCAN", "starting_structure": "a calculated one from the Alexandria database"}, "values": {"mean_charges_e": {"Ti": 0.9, "Ag": -0.35, "In": -0.54}, "mean_basin_volumes_Å3": {"Ti": 13.8, "Ag": 19.6, "In": 22.8}}, "ground_state": {"method": "r²SCAN", "program": "our DFT code", "energy_above_hull_meV_per_atom": 19, "magnetic_order": "antiferromagnetic", "kind_of_order_is_decided_in_this_method": false}, "notes_on_the_results": {"notes": ["The remaining notes are on the crystal's structure and ground state.", "The magnetic order is undecided, since the lowest states are too close to rank with confidence."]}, "run_times": {"this_property": ["Our DFT code, r²SCAN single point with Bader charges (12 atoms, 486 k-points, spin-polarised): 47 s on 16 vCPUs (AMD EPYC)."]}}